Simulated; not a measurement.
{"formula": "RbSCl3", "space_group": "P-1", "property": "refractive index and optical absorption", "method": {"name": "r²SCAN+rVV10 by independent particles, moved to HSE06's gap, without excitons, local fields, phonons or spin–orbit coupling", "program": "dft", "known_error": "In our tests on 54 crystals with direct gaps over 1.2 eV, it missed the refractive index measured below the gap by 3% on average, while Abbe numbers were about a quarter too high, and absorption near the edge was often only half the measured."}, "notes": ["Local fields, which are strong in a molecule or a molecular ion, would lower the index most along its bonds, and can halve the birefringence.", "The onsets share the error of HSE06's gap. In our tests on 150 semiconductors to which it gave 1 to 4 eV, HSE06 missed the measured gap by 0.3 eV on average, and was up to about 1 eV too narrow in ionic ones.", "Coordinates of k are in the reciprocal axes of the conventional cell.", "The remaining notes are on the crystal's structure and ground state.", "The gap of a halide in r²SCAN+rVV10 is typically 25 to 35% too narrow, by our tests."], "caution": "The crystal's structure or ground state is in some doubt; see the notes after the results.", "values": {"refractive_index_at_long_wavelengths": 1.85, "electronic_permittivity": 3.42, "refractive_index_at_589_nm": 1.91, "refractive_index_at_589_nm_by_polarisation": {"at 39° from b": 1.59, "at 50° from c": 1.98, "at 36° from a": 2.11}, "birefringence_at_long_wavelengths": 0.447, "birefringence_at_589_nm": 0.516, "abbe_number": 19, "onset_of_direct_absorption_at_1_per_μm_eV": 3.8, "onset_above_band_gap_eV": 0.39, "onset_of_direct_absorption_at_10_per_μm_eV": 4.72, "direct_absorption_at_589_nm_per_μm": 0, "efficiency_of_an_ideal_solar_cell_0.5_μm_thick_by_direct_absorption_percent": 0.6}, "structure": {"cell": {"a": 5.833, "b": 6.393, "c": 8.131, "alpha": 96.39, "beta": 101.77, "gamma": 96.55}, "sites": [["Rb", "2i", 0.2069, 0.263, 0.3446], ["S", "2i", 0.4842, 0.1531, 0.7483], ["Cl", "2i", 0.2322, 0.0909, 0.8961], ["Cl", "2i", 0.243, 0.7856, 0.488], ["Cl", "2i", 0.2852, 0.6149, 0.0805]], "relaxed_in": "r²SCAN+rVV10", "starting_structure": "a calculated one from the Alexandria database"}, "ground_state": {"method": "r²SCAN+rVV10", "program": "dft", "energy_above_hull_meV_per_atom": 110, "magnetic_order": "none"}, "notes_on_the_results": {"notes": ["Every transition is moved up by 1.03 eV, which makes the least direct gap 3.49 eV, as in HSE06. The band gap in HSE06 is 3.40 eV, and without phonons nothing is absorbed between the two.", "The transition across r²SCAN+rVV10's least direct gap, at a point near k = (0.16, −0.34, 0.46), is forbidden or nearly so: its Kane energy 2|p|²/m is under 0.01 eV. The first transition at that point whose mean Kane energy is 1 eV or more lies 2.01 eV higher.", "Direct absorption that is under 1 per μm, but can still matter in a thick piece, begins at the least direct gap of 3.49 eV.", "Some polarisation reaches 1 per μm at 3.62 eV, and at 5.08 eV all of them do, a spread of 1.46 eV. The first polarisation lies at 41° from a and the last at 39° from b, 85° apart. In between, the strongest absorption falls back to 0.92 per μm, at 4.16 eV.", "Up to 10 eV, the mean ε₂, smoothed by 0.1 eV, has 5 peaks, of which the lowest in energy and the most prominent are 5.9 at 5.0 eV, 5.4 at 5.6 eV, 2.5 at 8.8 eV and 3.8 at 9.6 eV.", "The remaining notes are on the crystal's structure and ground state.", "The crystal's relaxation moved far from the starting structure.", "The crystal's strongest bonds, judged by their lengths, formed layers before its relaxation, and now form a three-dimensional network."]}, "run_times": {"this_property": ["HSE06 single point with band energies (10 atoms, 40 k-points, bands at 6 k-points): 18 s on 16 vCPUs (Intel Xeon).", "r²SCAN+rVV10 single point with independent-particle optics (10 atoms, 72 k-points, 36-point k-mesh for the optics, 88 bands, k·p interpolation between the k-points): 16 s on 16 vCPUs (Intel Xeon).", "r²SCAN+rVV10 single point with independent-particle optics (10 atoms, 72 k-points, 1 k-point for the optics, 20 empty bands): 11 s on 16 vCPUs (Intel Xeon).", "Together these used 12 vCPU-minutes."]}}